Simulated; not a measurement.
{"series": "A molecule breaks one of a surface atom's bonds (the proton's relay: none; the surface: β-Si₃N₄(0001) with 6.0 NH₂ and 6.0 NH per nm²; the site: 1; the bond: to *N (a back bond); the atom's end groups: F₂; the atom's bonds to the solid: 2; the earlier steps: 1 × HF; the reacting element: Ti)", "what_changes": "the etchant", "about": "These values are gathered from the members' own records, and the series may have further members that aren't given here. A pair of members is compared in the methods that have both. The methods disagree on it if two put it in opposite orders, each by more than any stated margin, and it's otherwise too close to tell if one is within that margin. Signs are counted likewise. A percentage is null where the mean size is within the margin. Agreement between methods doesn't show that they're right.", "quantities": [{"quantity": "the adsorption energy, in eV"}, {"quantity": "the reaction energy, in eV", "methods_and_checks": ["Plane-wave PAW DFT on slabs in VASP 6.6.1, with no zero-point terms. A learned potential proposed the structures, r²SCAN+rVV10 converged them, and any other method is a single point on those. Where 17 saddles from the same search were set against experiments, mostly for small molecules on silicon and metals, r²SCAN+rVV10's energy from the gas was off by 0.38 eV on average (70% of their mean size), and too low in 16. Against seven measured activation energies of eliminations from silanes, halodisilanes and germanes in the gas, r²SCAN+rVV10 with zero-point terms was off by 0.18 eV on average (8%), and missed our mark on the changes between like reactions (0.28 eV off, or about 100% of their mean size). On those molecules ωB97M-V (7%) and CCSD(T) (5%) met our marks. The highest step of one atom's removal didn't predict the measured activation energies of eight whole etches of Si and SiO₂, and missed our mark. Three of those, all by halogens or their atoms, had a stage for which no path to a stable product was found, and the other five were off by 0.8 eV on average (about 80%). These checks, and any counts of repeated searches, are from calculations in our DFT code, another code. The quickest 26 of 28 steps that were searched afresh in both codes had the same sort of outcome, though in one a search found only a part of the path. Their r²SCAN+rVV10 barriers and other energies differed by a mean 0.018 eV (under 2%), and by at most 0.05 eV but for two reaction energies (0.13 and 0.28 eV), whose searches probably found different products. The other 2 weren't compared. RPBE has no dispersion term, so can put a state that dispersion binds, as it does a large adsorbed molecule, far too high. The methods' agreement is therefore also counted without it."], "members": [{"member": "HCl", "note": "Its own record lists a doubt.", "r²SCAN+rVV10": -1.37, "HSE06-D3(BJ)": -1.28, "rev-vdW-DF2": -1.26, "RPBE": -0.98}, {"member": "HF", "note": "Its path reached no stable product."}, {"member": "H₂O", "note": "Its own record lists a doubt. It's to the lowest product found, which is at another bond or site than the path. The path's own is -0.33 eV in r²SCAN+rVV10. The lowest product also has Ti85–N148 formed, which its energy includes.", "r²SCAN+rVV10": -1.22, "HSE06-D3(BJ)": -1.07, "rev-vdW-DF2": -1.14, "RPBE": -0.83}], "agreement": {"margin": 0.03, "all methods but RPBE": {"on_each_member's_sign": {"agree": 2, "disagree": 0}, "on_each_pair's_order": {"agree": 1, "disagree": 0}}, "all methods": {"on_each_member's_sign": {"agree": 2, "disagree": 0}, "on_each_pair's_order": {"agree": 1, "disagree": 0}}, "HSE06-D3(BJ) against r²SCAN+rVV10": {"on_each_member's_sign": {"agree": 2, "disagree": 0}, "on_each_pair's_order": {"agree": 1, "disagree": 0}, "mean_difference": 0.12, "mean_absolute_difference_as_percent_of_the_mean_size": 9.3, "mean_absolute_difference_in_changes_between_members_as_percent_of_their_mean_size": 40.0}, "rev-vdW-DF2 against r²SCAN+rVV10": {"on_each_member's_sign": {"agree": 2, "disagree": 0}, "on_each_pair's_order": {"agree": 1, "disagree": 0}, "mean_difference": 0.095, "mean_absolute_difference_as_percent_of_the_mean_size": 7.3, "mean_absolute_difference_in_changes_between_members_as_percent_of_their_mean_size": 20.0}, "RPBE against r²SCAN+rVV10": {"on_each_member's_sign": {"agree": 2, "disagree": 0}, "on_each_pair's_order": {"agree": 1, "disagree": 0}, "mean_difference": 0.39, "mean_absolute_difference_as_percent_of_the_mean_size": 30.1, "mean_absolute_difference_in_changes_between_members_as_percent_of_their_mean_size": 0.0}}}]}